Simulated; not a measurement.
{"formula": "Ca4CuZn3", "space_group": "Pmm2", "property": "electric field gradients and quadrupole couplings", "method": {"name": "r²SCAN", "program": "dft", "known_error": "In our tests on 74 crystals, 83 quadrupole couplings of various elements lay typically 10% from the measured ones, and within 25% four times in five, though small ones can be far off."}, "notes": ["The gradients are for atoms at rest. Vzz is the tensor's principal value of largest size. A coupling is the size of eQVzz/h, for the isotope's tabulated quadrupole moment Q (Stone, IAEA, INDC(NDS)-0833, 2021). A site's number counts its element's sites in the structure's order."], "caution": "Some of these results are doubtful; see the notes after them.", "values": {"sites": {"Ca1": {"Vzz_1e21_V_per_m2": 0.74, "asymmetry": 0.44, "isotope": "43Ca", "quadrupole_coupling_size_MHz": 0.735, "highest_NQR_line_MHz": 0.154}, "Ca2": {"Vzz_1e21_V_per_m2": 0.66, "asymmetry": 0.6, "isotope": "43Ca", "quadrupole_coupling_size_MHz": 0.648, "highest_NQR_line_MHz": 0.134}, "Ca3": {"Vzz_1e21_V_per_m2": -0.74, "asymmetry": 0.64, "isotope": "43Ca", "quadrupole_coupling_size_MHz": 0.731, "highest_NQR_line_MHz": 0.15}, "Ca4": {"Vzz_1e21_V_per_m2": -1.0, "asymmetry": 0.3, "isotope": "43Ca", "quadrupole_coupling_size_MHz": 0.986, "highest_NQR_line_MHz": 0.209}, "Cu": {"Vzz_1e21_V_per_m2": -3.16, "asymmetry": 0.65, "Vzz_axis": "along b", "isotope": "63Cu", "quadrupole_coupling_size_MHz": 16.8, "highest_NQR_line_MHz": 8.98}, "Zn1": {"Vzz_1e21_V_per_m2": 3.77, "asymmetry": 0.83, "isotope": "67Zn", "quadrupole_coupling_size_MHz": 11.1, "highest_NQR_line_MHz": 3.02}, "Zn2": {"Vzz_1e21_V_per_m2": 3.48, "asymmetry": 0.77, "isotope": "67Zn", "quadrupole_coupling_size_MHz": 10.3, "highest_NQR_line_MHz": 2.82}, "Zn3": {"Vzz_1e21_V_per_m2": 3.48, "asymmetry": 0.56, "isotope": "67Zn", "quadrupole_coupling_size_MHz": 10.3, "highest_NQR_line_MHz": 2.92}}}, "structure": {"cell": {"a": 4.266, "b": 4.328, "c": 11.078}, "sites": [["Ca", "1a", 0, 0, 0], ["Ca", "1b", 0, 0.5, 0.2955], ["Ca", "1c", 0.5, 0, 0.5097], ["Ca", "1d", 0.5, 0.5, 0.7925], ["Cu", "1a", 0, 0, 0.7059], ["Zn", "1b", 0, 0.5, 0.5937], ["Zn", "1c", 0.5, 0, 0.2112], ["Zn", "1d", 0.5, 0.5, 0.0861]], "relaxed_in": "r²SCAN", "starting_structure": "a calculated one from the Alexandria database"}, "ground_state": {"method": "r²SCAN", "program": "dft", "energy_above_hull_meV_per_atom": 2, "magnetic_order": "none"}, "notes_on_the_results": {"notes": ["By Löwdin's projections, Cu's d orbitals hold 9.80 electrons, and dxy + dx²−y² − (dxz + dyz)/2 − dz² is +0.01, with z along the axis of Vzz. These counts move charge from anions to cations, so they compare only between sites with like neighbours, and to about 0.03 electron. A positive imbalance makes Vzz more positive, but uneven p orbitals, which aren't counted, often outweigh it.", "At Ca1, Ca2, Ca3, Ca4, Zn1, Zn2 and Zn3, a coarser mesh of k-points may change the gradient by up to a quarter, or by 0.04 × 10²¹ V/m² where it is small.", "Where the asymmetry is near 1, Vzz's sign and axis say little."]}, "run_times": {"this_property": ["r²SCAN single point with electric field gradients, 2 runs (8 atoms): 19 s (960 k-points) and 34 s (1,980 k-points) on 16 vCPUs (AMD EPYC).", "r²SCAN single point (8 atoms, 432 k-points): 51 s on 4 vCPUs (AMD EPYC).", "Together these used 18 vCPU-minutes."]}}